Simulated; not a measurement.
{"formula": "NaMoO2(AsO4)", "space_group": "Pca2_1", "property": "spin–orbit splittings at the band edges", "method": {"name": "r²SCAN with spin–orbit coupling", "program": "dft", "known_error": "In our tests on 11 semiconductors with no atom heavier than tellurium, r²SCAN's split-off energies were typically 5% under the measured ones (in Carrier and Wei, arXiv:cond-mat/0403409), while its gaps are usually too narrow, and its spin splittings have had only one test against measurement (Sakano et al., arXiv:1205.3005)."}, "notes": ["The bands, and so the gap, were made self-consistent with spin–orbit coupling, with no atom moved.", "Coordinates of k are in the reciprocal axes of the conventional cell.", "The remaining notes are on the crystal's structure and ground state.", "In a wide-gap oxide of Ti, V, Nb, Ta, Mo or W, the gap in r²SCAN is typically 0 to 15% below the measured edge of absorption, by our tests."], "structure": {"cell": {"a": 15.149, "b": 6.555, "c": 10.07}, "sites": [["Na", "4a", 0.0567, 0.2376, 0], ["Na", "4a", 0.1905, 0.7263, 0.0339], ["Mo", "4a", 0.1007, 0.4871, 0.337], ["Mo", "4a", 0.1485, 0.9836, 0.7026], ["As", "4a", 0.1035, 0.4903, 0.6792], ["As", "4a", 0.1463, 0.9834, 0.3596], ["O", "4a", 0.0453, 0.4988, 0.5392], ["O", "4a", 0.0412, 0.4984, 0.817], ["O", "4a", 0.0459, 0.9581, 0.634], ["O", "4a", 0.0719, 0.7901, 0.3478], ["O", "4a", 0.0817, 0.1962, 0.358], ["O", "4a", 0.1215, 0.4811, 0.1692], ["O", "4a", 0.1273, 0.9786, 0.8702], ["O", "4a", 0.167, 0.2764, 0.6854], ["O", "4a", 0.1783, 0.6835, 0.6881], ["O", "4a", 0.2032, 0.5182, 0.4046], ["O", "4a", 0.204, 0.9756, 0.5002], ["O", "4a", 0.2095, 0.9792, 0.2229]], "relaxed_in": "r²SCAN", "starting_structure": "a calculated one from the Materials Project"}, "values": {"r²SCAN_gap_without_the_coupling_eV": 3.03, "r²SCAN_gap_with_the_coupling_eV": 3.02, "valence_top_at": "Γ", "conduction_bottom_at": "zone-boundary point k = (0, 0.5, 0)", "valence_spin_splitting_meV": 0, "valence_spin_splitting_coefficient_α_eV_Å": "under 0.05", "conduction_spin_splitting_meV": 0, "conduction_spin_splitting_coefficient_α_eV_Å": "under 0.05"}, "ground_state": {"method": "r²SCAN", "program": "dft", "energy_above_hull_meV_per_atom": 0, "magnetic_order": "none"}, "notes_on_the_results": {"notes": ["Without the coupling, neither edge is a threefold level that lies clear of the other bands, so no split-off energy is given.", "Spins at the valence edge: the band's two branches lie within 1 meV of each other. Near Γ they have no splitting that is linear in k, or one with a coefficient under 0.05 eV Å.", "Spins at the conduction edge: the band's two branches lie within 1 meV of each other. Near the zone-boundary point k = (0, 0.5, 0) they have no splitting that is linear in k, or one with a coefficient under 0.05 eV Å. The fit gives about 0.018, which is too small to be resolved here."]}, "run_times": {"this_property": ["r²SCAN+SOC single point with band energies (72 atoms, 12 k-points, with a search for the band edges over many further k-points): 13 min on 16 vCPUs (Intel Xeon)."]}}